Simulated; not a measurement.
{"formula": "C8H11FeO5", "space_group": "P2_1/m", "property": "band gap and magnetic moments under pressure", "method": {"name": "r²SCAN+rVV10, from cells of slightly less and more volume with the shape and atoms relaxed, at 0 K", "program": "dft", "known_error": "In our tests of r²SCAN on nine mostly stiff crystals without moments, the gap's dE/d ln V was on average 1.0 eV from the measured one and its dE/dP 7 meV per GPa, though a soft crystal's error per GPa can be many times that, and those tests say nothing of a magnet's slopes."}, "notes": ["Its molecules, chains or layers are only weakly bound to one another, so the modulus, and any slope per GPa, is rough.", "The remaining notes are on the crystal's structure and ground state.", "Without a U, the gap in r²SCAN+rVV10 of a compound with moments on an open d shell can be several times too narrow.", "r²SCAN+rVV10 can choose the wrong magnetic order, or give one to a crystal that really has none."], "caution": "Some of these results are doubtful; see the notes after them.", "structure": {"cell": {"a": 7.713, "b": 6.885, "c": 8.499, "beta": 107.2}, "sites": [["Fe", "2a", 0, 0, 0], ["H", "2e", 0.1698, 0.25, 0.1923], ["H", "2e", 0.4381, 0.25, 0.0583], ["H", "2e", 0.5813, 0.25, 0.5515], ["H", "4f", 0.1499, 0.5622, 0.6033], ["H", "4f", 0.2853, 0.0625, 0.503], ["H", "4f", 0.4283, 0.0619, 0.8083], ["H", "4f", 0.4345, 0.0585, 0.2928], ["C", "2e", 0.5629, 0.25, 0.1626], ["C", "2e", 0.713, 0.25, 0.5246], ["C", "2e", 0.7165, 0.25, 0.0845], ["C", "2e", 0.8484, 0.25, 0.6953], ["C", "4f", 0.28, 0.5672, 0.5755], ["C", "4f", 0.436, 0.5665, 0.7355], ["O", "2e", 0.1169, 0.25, 0.0742], ["O", "4f", 0.1024, 0.5877, 0.2371], ["O", "4f", 0.227, 0.5873, 0.9485]], "relaxed_in": "r²SCAN+rVV10", "starting_structure": "a measured one from the Crystallography Open Database"}, "values": {"gap_slope_with_pressure_meV_per_GPa": -18.0, "gap_slope_with_log_volume_eV": 0.43, "least_direct_gap_slope_with_log_volume_eV": 0.5, "log_moment_slope_with_log_volume": 0.05, "hydrostatic_bulk_modulus_GPa": 24.1}, "ground_state": {"method": "r²SCAN+rVV10", "program": "dft", "energy_above_hull_meV_per_atom": 104, "band_gap_eV": 1.69, "magnetic_order": "antiferromagnetic"}, "notes_on_the_results": {"notes": ["With 2% less and more volume (steps of 0.02 in ln V), and the shape and atoms relaxed, in the same magnetic order, the pressure changes by +0.53 and −0.44 GPa, which is a bulk modulus of 24.1 GPa. Each 1% of volume changes a by 0.61%, b by 0.22% and c by 0.25%, and the angles too.", "The r²SCAN+rVV10 gap changes by −8 meV when squeezed and by +9 meV when stretched, so dE/d ln V is 0.43 eV and dE/dP is −18.0 meV per GPa.", "The least direct gap changes by −10 meV when squeezed and by +10 meV when stretched, so its dE/d ln V is 0.50 eV and its dE/dP is −20.9 meV per GPa.", "The integral of the spin density's size, which is 0.19 μB per atom, changes by −0.11% when squeezed and by +0.10% when stretched, so d ln m/d ln V is 0.05.", "A slope of under 1 eV in the volume is within the method's error, so even its sign is unsure."]}, "run_times": {"this_property": ["r²SCAN+rVV10 relaxation in a fixed cell, 9 runs (50 atoms, 96 k-points, spin-polarised): from 38 s (1 step) to 2.2 min (7 steps) on 16 vCPUs (AMD EPYC), summing to 14 min.", "r²SCAN+rVV10 single point with band energies, 3 runs (50 atoms, 96 k-points, bands at 54 k-points, spin-polarised): 39 to 51 s each on 16 vCPUs (AMD EPYC), summing to 2.3 min.", "Together these used 4.3 vCPU-hours."]}}